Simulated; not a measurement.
{"title": "Selective deposition: a molecule's loss from a full layer of Hhfac [hexafluoroacetylacetone (enol)] on methylated amorphous SiO₂ (a model of SiOCH), with 2.8 Si–CH₃ and 1.4 OH per nm², by heat", "notation": "A star marks what is bound to the surface. Where an atom or a bond is called the face's, it may be the layer's.", "scope": "Only a few sorts of loss were searched, and “the by-product” is whatever leaves the layer. The molecule's going back as it came isn't among them. A step that takes a proton of the face's was tried only for a molecule with one nearby. No other isomer of what leaves was searched.", "series": [{"series": "Selective deposition: a molecule's loss from a layer of Hhfac [hexafluoroacetylacetone (enol)] on each surface, by heat", "what_changes": "the surface"}, {"series": "Selective deposition: a molecule's loss from a layer of each inhibitor on methylated amorphous SiO₂ (a model of SiOCH), with 2.8 Si–CH₃ and 1.4 OH per nm², by heat", "what_changes": "the inhibitor"}], "method": {"slab": "The slab was cut from a glass that the learned potential PET-MAD-S 1.6 quenched from the melt, and that r²SCAN+rVV10 relaxed to zero stress. Its lower part is held, and the cut bonds there are capped with H or OH. That potential chose which silanols to condense, and CH₃ then took the place of four of the six OH that were left. One OH lies in the open, and the other is sheltered, on a Si that also bears a CH₃. r²SCAN+rVV10 relaxed that, and found none of a learned potential's annealed forms lower. It carries a layer of C₅HO₂F₆ from Hhfac, held by O–Si bonds, in place of some of the face's OH (Hhfac + OH* → C₅HO₂F₆* + H₂O), with 1 in the cell, or 0.7 per nm². Learned potentials proposed that packing, and it's full by our own criterion. For each sort of loss up to three molecules were tried, from the half that the potential finds better held (or the nearest pairs, for a disulfide), and the easiest is given. A weaker one may go sooner, and the last ones later. For this record DFT relaxed all but the 34 held atoms of the slab's 121 (Si₂₉C₉H₂₀O₅₇F₆), in a periodic cell of 12.05 by 12.04 Å at 91° (1.45 nm²) that is 30 Å high.", "dft": "Plane-wave PAW DFT, with a cutoff of 570 eV (around which the plane waves fade out), the Γ point alone, Gaussian smearing of 0.01 eV and a dipole correction. Each gas is one molecule in a box, at the same cutoff. Structures were converged on r²SCAN+rVV10's own forces, to 0.03 eV/Å unless a doubt says otherwise, by our optimiser, in which a learned potential only chooses the next point. Each energy is then a single point with a search for lower electronic states, magnetic ones included. The values in HSE06-D3(BJ), optB88-vdW, rev-vdW-DF2 and ωB97M-V are such single points on r²SCAN+rVV10's structures, and not those methods' own minima or saddles.", "search_for_reactions": "The sorts of reaction were chosen by rule, from the molecule's groups and the face's sites. Each was searched with the potential PET-MAD (PET-MAD-S 1.6, learned from r²SCAN without spin), with D3(BJ) added, from many conformers at a few sites of each kind, by climbing from half-made bonds and by driving them. DFT followed the likeliest paths of the likeliest sorts, going by their tops and by how firmly their products are held. A product is its own path's, and a lower one may lie at another site. No barrier was searched for between the layer and a path's own start. A lower path, or another reaction altogether, may exist.", "warnings": "The optimiser's points go through the program's interface for dynamics, which can warn of a trajectory's energy whenever the search jumps to an unrelated structure. A real change of electronic state at a given structure shows against its single point, and is then listed as a doubt.", "states": "All of these are r²SCAN+rVV10's, unless a key names another method. An atom's number is its place in the cell, and a bonded neighbour is any atom within about 1.3 times the sum of the covalent radii, which at a saddle can be a mere contact. Energies count from the surface before the step, with any arriving gas far away. An imaginary wavenumber is from DFT's curvature along a direction that the optimiser's model gave, so its size is a lower limit. A slab's gap and edges are those of the whole thin slab at its k-points, surface states and underside included, so they aren't the material's own. Where a molecule has no bound empty level, its LUMO is a state of its box. The dipole is the whole cell's, and is positive where its positive end is on top. Positions are those of the molecule and the atoms that hold it, with the vacuum along +z."}, "known_errors": ["This method's transition states missed our check against measurements: r²SCAN+rVV10 put 18 of 19, mostly of small molecules on silicon and metals, lower against the gas than experiments do, and was off by 0.38 eV on average (76% of their mean size, or 3.7 decades in a rate at 250 °C), and rev-vdW-DF2 by 0.30 eV (59%). A second check judged r²SCAN+rVV10's mean errors by pass marks that we fixed beforehand. Its measurements are mostly of small molecules, and its desorptions mostly of weakly bound ones, near 200 K. The 55 free-energy barriers to desorption from metals were 22% off, mostly too high, which passes, but is no better than guessing one value for all (rev-vdW-DF2 was 30% off, mostly too low, and misses). Without Au and Ag r²SCAN+rVV10's error is 32%, which would miss. The 31 on bare oxides and graphite were 18% off, which passes (rev-vdW-DF2 was 29% off, and misses). The 20 prefactors of desorption were 1.5 decades off, mostly too high, which only just passes, but is no better than guessing one value for all. The 16 free-energy barriers to a first reaction on metals were 26% off, mostly too low, which misses (rev-vdW-DF2 was 26% off, mostly too low, and misses). The 14 free-energy barriers to a layer's decomposition on metals were 51% off, mostly too high, which misses, and is no better than guessing one value for all (rev-vdW-DF2 was 50% off, and misses). The worst was four times too high, in a perfect layer that left its fragments no free site, and 3 more layers gave no value. The 10 chances that a precursor reacts at a collision were 4.2 decades off, too high in 8, which misses, and is no better than guessing one value for all (rev-vdW-DF2 was 4.0 decades off, too high in 8, and misses). About half of those references are our estimates from the dose that saturates a face, whereas the calculation is for its best site. The 12 chances that H₂ or CH₄ reacts at a collision with a metal were 1.6 decades off, too high in 12, which passes (rev-vdW-DF2 was 1.0 decades off, too high in 10, and passes). The 43 full layers' densities were 27% off, which misses. On metals the outcome was right for 42 of 43 molecules that react on heating, and 18 of 27 that leave whole, which misses. Another 5 of its slowest cases hadn't ended. No rate was checked for a precursor of Mo, Ru or Hf, on a native oxide, or for any precursor on a layer.", "Outside the rates, energies are electronic ones, extrapolated to no smearing, with no zero-point, thermal or entropy terms and no spin–orbit coupling. They hold for this slab and coverage, and the slab's size wasn't varied for this case.", "The layer is one small, perfect patch, and its neighbours' rearranging adds noise to every energy. A molecule beside a gap, a step or an earlier loss may go much sooner. One that has made further bonds to the face or to its neighbours, which this layer leaves out, may go much later.", "These are calculated steps on ideal slabs, and no forecast of whether or where a film grows, even where the methods agree. A rule that we built on such steps called 22 of 50 published cases of selective deposition rightly (44%), where always saying “no selectivity” gets 25.", "The SiOCH slab may not be in its lowest form. "], "doubts": ["This is one patch of 1.5 nm² of one glass, whose sites differ from each other and from other patches'. It has strained small rings, and hollows about 5 Å deep. Its methyls are all on top, where a real low-k film also has them inside, and often pores."], "reactions": [{"sort": "leaving with a proton of the face's", "equation": "C₅HF₆O₂* + H* → Hhfac", "reacting_bonds": {"where_the_path's_search_began": "with the proton of an OH bonded to one Si, for the first molecule that was tried", "bonds_to_form": ["H107–O108", "O106–Si71"], "bonds_to_break": ["O106–H107", "O108–Si71"]}, "outcome": "One saddle was found on the path. After that the atoms had to be dragged into the product's bonding, and fell out of it when they were let go, so the path's end is no minimum. The path's end lies 2.83 eV above the saddle.", "doubts": ["Some of these results are doubtful; see the notes after them."], "notes": ["Where two minima follow each other on the path, the saddle between them wasn't located. They can differ in conformation or in bonding."], "states": [{"state": "the path's start", "is": "a minimum", "energy_eV": 0.0, "lengths_Å": {"H107–O108": 4.13, "O106–Si71": 3.8, "O106–H107": 0.97, "O108–Si71": 1.66}}, {"state": "the saddle", "is": "a saddle", "energy_eV": 0.93, "lengths_Å": {"H107–O108": 3.24, "O106–Si71": 3.74, "O106–H107": 0.97, "O108–Si71": 2.0}, "angles_deg": {"O106–H107–O108": 68, "Si71–O108–H107": 79, "H107–O106–Si71": 66, "O108–Si71–O106": 53}, "imaginary_wavenumber_per_cm": 29, "bonded_neighbours_Å": {"Si71": "O78 1.61, O65 1.64, O66 1.66, O112 1.80, O108 2.00", "O106": "H107 0.97, Si72 1.63", "H107": "O106 0.97", "O108": "C109 1.26, Si71 2.00"}, "bader_charges_e": {"Si71": 3.35, "O106": -1.46, "H107": 0.62, "O108": -1.24}, "gap_eV": {"r²SCAN+rVV10": 3.3, "HSE06-D3(BJ)": 4.44}, "dipole_e_Å": 0.16, "other_bonds_since_the_reactants": "Si71–O112 formed"}, {"state": "intermediate 1", "is": "a minimum", "energy_eV": 0.35, "lengths_Å": {"H107–O108": 3.83, "O106–Si71": 3.72, "O106–H107": 0.97, "O108–Si71": 3.75}, "other_bonds_since_the_reactants": "Si71–O112 formed"}, {"state": "the path's end", "is": "no minimum, but the point to which the atoms were dragged", "energy_eV": 3.76, "lengths_Å": {"H107–O108": 0.99, "O106–Si71": 2.24, "O106–H107": 2.03, "O108–Si71": 3.9}, "bonded_neighbours_Å": {"Si71": "O65 1.59, O78 1.59, O66 1.71, O112 1.74, O106 2.24", "O106": "Si72 1.65, Si71 2.24", "H107": "O108 0.99", "O108": "H107 0.99, C109 1.29"}, "bader_charges_e": {"Si71": 3.34, "O106": -1.6, "H107": 0.68, "O108": -1.17}, "gap_eV": {"r²SCAN+rVV10": 1.1, "HSE06-D3(BJ)": 2.18}, "dipole_e_Å": 0.76, "other_bonds_since_the_reactants": "Si71–O112 formed"}, {"state": "the leaving gas", "is": "a molecule of C₅H₂O₂F₆", "lengths_Å": {"H107–O108": 1.02}, "bonded_neighbours_Å": {"H107": "O108 1.02", "O108": "H107 1.02, C109 1.30"}, "bader_charges_e": {"H107": 0.65, "O108": -1.16}, "homo_lumo_gap_eV": {"r²SCAN+rVV10": 3.72, "HSE06-D3(BJ)": 4.62}}], "notes_on_the_results": {"doubts": ["The surface after the step isn't the equation's product, since O106–Si71 parted again as it relaxed."]}}], "rates": {"about": "Rates are by transition-state theory, from each named method's energies on r²SCAN+rVV10's structures, with a value for each temperature. The spread is the range of the methods' logarithms. rev-vdW-DF2 and optB88-vdW are close kin, so their agreement shows little. Gases are ideal, with their translation, rigid rotation, symmetry number and spin. Every site is taken to cover 0.2 nm², to match the calculated one, to ignore its neighbours and to trap each molecule that strikes it while it's empty. Desorption follows from that by detailed balance. “At once” marks a constant over kT/h, about 10¹³ s⁻¹, where this theory fails and no spread is given. A reaction's rate is how fast an unreacted site is converted for good, if that were its only reaction. A layer's group that leaves as a molecule counts as lost only once it's in the gas. Tunnelling, other conformers and a weakly bound molecule's free gliding are left out, so the spread isn't the whole error. These are single steps on an ideal face, and not rates of growth.", "celsius": [150, 250, 350, 450], "reactions": [{"equation": "C₅HF₆O₂* + H* → Hhfac", "note": "No path was found, so it has no rate."}]}, "run_times": ["r²SCAN+rVV10 relaxation, with the learned potential PET-MAD choosing the steps, 2 runs (106 to 121 atoms): 78 to 282 s each on 16 vCPUs (AMD EPYC, Intel Xeon).", "r²SCAN+rVV10 single point, with a search for lower electronic states, 6 runs (106 to 121 atoms): 49 to 225 s each on 16 vCPUs (AMD EPYC, Intel Xeon).", "search for the step's paths with the learned potential PET-MAD and D3(BJ) (121 atoms): 9,177 s on 32 vCPUs (AMD EPYC).", "r²SCAN+rVV10 search for saddles and their ends in the DFT code, with the learned potential PET-MAD choosing the steps (121 atoms): 5,018 s on 16 vCPUs (Intel Xeon).", "r²SCAN+rVV10 relaxation of a molecule in the DFT code, with the learned potential PET-MAD choosing the steps (15 atoms): 38 s on 8 vCPUs (AMD EPYC).", "r²SCAN+rVV10 single point of a molecule in the DFT code, with a search for lower electronic states (15 atoms): 37 s on 8 vCPUs (AMD EPYC).", "rev-vdW-DF2 single point, with a search for lower electronic states, 2 runs (121 atoms): 45 to 71 s each on 16 vCPUs (AMD EPYC).", "optB88-vdW single point, with a search for lower electronic states, 2 runs (121 atoms): 37 to 69 s each on 16 vCPUs (AMD EPYC).", "HSE06-D3(BJ) single point, with a search for lower electronic states (121 atoms): 25 s on one H100.", "search for the lowest product with the learned potential PET-MAD and D3(BJ) (121 atoms): 182 s on 32 vCPUs (AMD EPYC).", "rev-vdW-DF2 single point of a molecule in the DFT code, with a search for lower electronic states (15 atoms): 39 s on 8 vCPUs (Intel Xeon).", "optB88-vdW single point of a molecule in the DFT code, with a search for lower electronic states (15 atoms): 42 s on 8 vCPUs (Intel Xeon).", "HSE06-D3(BJ) single point of a molecule in the DFT code, with a search for lower electronic states (15 atoms): 43 s on 16 vCPUs (AMD EPYC).", "ωB97M-V single point of a molecule in the DFT code, with a search for lower electronic states (15 atoms): 159 s on 16 vCPUs (AMD EPYC).", "HSE06-D3(BJ) single point, with a search for lower electronic states (121 atoms): 13 s on one H200.", "ωB97M-V single point, with a search for lower electronic states (121 atoms): 37 s on one H200.", "rev-vdW-DF2 single points on 2 structures in the DFT code, with a search for lower electronic states (121 atoms): 85 s on 16 vCPUs (AMD EPYC).", "optB88-vdW single points on 2 structures in the DFT code, with a search for lower electronic states (121 atoms): 327 s on 16 vCPUs (Intel Xeon).", "HSE06-D3(BJ) single points on 2 structures in the DFT code, with a search for lower electronic states (121 atoms): 436 s on 16 vCPUs (AMD EPYC).", "ωB97M-V single points on 2 structures in the DFT code, with a search for lower electronic states (121 atoms): 85 s on one H100."]}